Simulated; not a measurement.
{"formula": "Cu2Ti3O8", "space_group": "C2/m", "property": "band gap and magnetic moments under pressure", "method": {"name": "r²SCAN, from cells of slightly less and more volume with the shape and atoms relaxed, at 0 K", "program": "dft", "known_error": "In our tests of r²SCAN on nine mostly stiff crystals without moments, the gap's dE/d ln V was on average 1.0 eV from the measured one and its dE/dP 7 meV per GPa, though a soft crystal's error per GPa can be many times that, and those tests say nothing of a magnet's slopes."}, "notes": ["The remaining notes are on the crystal's structure and ground state.", "r²SCAN can choose the wrong magnetic order, or give one to a crystal that really has none."], "caution": "The crystal's structure or ground state is in some doubt; see the notes after the results.", "values": {"gap_slope_with_pressure_meV_per_GPa": -24.1, "gap_slope_with_log_volume_eV": 3.13, "least_direct_gap_slope_with_log_volume_eV": 2.56, "log_moment_slope_with_log_volume": 0.03, "hydrostatic_bulk_modulus_GPa": 130}, "structure": {"cell": {"a": 9.652, "b": 5.802, "c": 5.111, "beta": 99.85}, "sites": [["Cu", "4i", 0.2796, 0, 0.9474], ["Ti", "2a", 0, 0, 0], ["Ti", "4h", 0, 0.263, 0.5], ["O", "4i", 0.099, 0, 0.3549], ["O", "4i", 0.3956, 0, 0.62], ["O", "8j", 0.1223, 0.2313, 0.8633]], "relaxed_in": "r²SCAN", "starting_structure": "a calculated one from the Open Quantum Materials Database"}, "ground_state": {"method": "r²SCAN", "program": "dft", "energy_above_hull_meV_per_atom": 92, "band_gap_eV": 1.16, "magnetic_order": "antiferromagnetic"}, "notes_on_the_results": {"notes": ["With 2% less and more volume (steps of 0.02 in ln V), and the shape and atoms relaxed, in the same magnetic order, the pressure changes by +2.77 and −2.42 GPa, which is a bulk modulus of 130 GPa. Each 1% of volume changes a by 0.65%, b by 0.17% and c by 0.25%, and the angles too.", "The r²SCAN gap changes by −60 meV when squeezed and by +65 meV when stretched, so dE/d ln V is 3.13 eV and dE/dP is −24.1 meV per GPa.", "The least direct gap changes by −47 meV when squeezed and by +55 meV when stretched, so its dE/d ln V is 2.56 eV and its dE/dP is −19.7 meV per GPa.", "The integral of the spin density's size, which is 0.14 μB per atom, changes by −0.06% when squeezed and by +0.06% when stretched, so d ln m/d ln V is 0.03.", "The remaining notes are on the crystal's structure and ground state.", "Without a U, the gap in r²SCAN of a compound with moments on an open d shell can be several times too narrow."]}, "run_times": {"this_property": ["r²SCAN relaxation in a fixed cell, 7 runs (13 atoms, 288 k-points, spin-polarised): from 22 s (1 step) to 75 s (6 steps) on 16 vCPUs (AMD EPYC), summing to 5.8 min.", "r²SCAN single point with band energies, 3 runs (13 atoms, 288 k-points, bands at 79 k-points, spin-polarised): 20 to 28 s each on 16 vCPUs (AMD EPYC), summing to 69 s.", "Together these used 1.8 vCPU-hours."]}}